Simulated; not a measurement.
{"formula": "Cu2ZrTe2S", "space_group": "C2/m", "property": "orbital make-up of the electronic states", "method": {"name": "r²SCAN, with Löwdin's projections of the states", "program": "our DFT code", "known_error": "In our tests on 61 crystals, our DFT code and VASP agreed within 0.05 eV on a centre and 1 point on a share nine times in ten, but another choice of orbitals often changes a share by 10 to 60% of itself, and typically moves a centre by 0.1 eV, or by 0.3 for an early metal's d and 0.7 for a metal's p."}, "notes": ["Our DFT code projects the states on free atoms' orbitals, made orthogonal by Löwdin's method, and our own script averages over energy, so counts and shares are approximate.", "A shell's centre is the mean energy of the middle 80% of its filled states, over all its element's atoms, and its marks are the means around their 10% and 90% points. Its count includes its share of the bonds, so a formally empty shell has one too.", "Energies are from the valence-band top, and states are counted down to −12 eV, or −17 for Zr 4d, Te 5s, Te 5p and S 3p. A shell may have gaps between its marks, so its centre is a mean and needn't be a level. Weight in a distant band can pull a mark far out, and the centre too.", "The shares of the highest filled and the lowest empty state are means over any states that are degenerate with them. Those within 0.3 eV can differ, since a flatter band nearby can outweigh that state.", "The rest of the states lies in shells that aren't named, such as most elements' outer s, or in no orbital, as between the atoms. Most metals' empty p shells aren't projected on, so their neighbours' counts and shares take in part of that weight.", "These states are calculated without spin–orbit coupling, which would split Te 5p.", "The remaining notes are on the crystal's structure and ground state.", "r²SCAN puts Cu's and Ag's filled d levels too high, so such a compound's gap is typically 0.6 to 1.1 eV too narrow, and can close."], "structure": {"cell": {"a": 19.664, "b": 4.011, "c": 7.251, "beta": 98.59}, "sites": [["Cu", "4i", 0.0419, 0, 0.1623], ["Cu", "4i", 0.2868, 0, 0.5774], ["Zr", "4i", 0.3614, 0, 0.9519], ["Te", "4i", 0.25, 0, 0.2182], ["Te", "4i", 0.4204, 0, 0.625], ["S", "4i", 0.0811, 0, 0.8781]], "relaxed_in": "r²SCAN", "starting_structure": "a calculated one from the Open Quantum Materials Database"}, "values": {"filled_shells": {"Cu 3d": {"electrons_per_atom": 9.7, "centre_eV": -3.02, "lower_mark_eV": -4.3, "upper_mark_eV": -1.7}, "Zr 4d": {"electrons_per_atom": 2.9, "centre_eV": -3.44, "lower_mark_eV": null, "upper_mark_eV": -1.1}, "Te 5s": {"electrons_per_atom": 1.8, "centre_eV": -11.79, "lower_mark_eV": -12.5, "upper_mark_eV": -8.0}, "Te 5p": {"electrons_per_atom": 4.5, "centre_eV": -3.31, "lower_mark_eV": -5.6, "upper_mark_eV": -1.1}, "S 3p": {"electrons_per_atom": 4.7, "centre_eV": -4.37, "lower_mark_eV": -5.8, "upper_mark_eV": -1.8}}, "shares_within_0.3_eV_of_the_valence_band_top_percent": {"Te 5p": 54, "Cu 3d": 21, "Zr 4d": 15, "S 3p": 7, "the rest": 3}, "shares_within_0.3_eV_of_the_conduction_band_bottom_percent": {"Zr 4d": 69, "S 3p": 7, "Te 5p": 6, "Cu 3d": 4, "Te 5s": 2, "the rest": 11}, "shares_of_the_highest_filled_state_percent": {"Te 5p": 57, "Cu 3d": 20, "Zr 4d": 14, "S 3p": 7, "the rest": 2}, "shares_of_the_lowest_empty_state_percent": {"Zr 4d": 73, "S 3p": 8, "Cu 3d": 3, "Te 5s": 2, "Te 5p": 2, "the rest": 11}}, "ground_state": {"method": "r²SCAN", "program": "our DFT code", "energy_above_hull_meV_per_atom": 9, "magnetic_order": "none"}, "notes_on_the_results": {"notes": ["Part of Zr 4d lies far down, among the s bands, which pull its lower mark down to −8.5 eV, so that isn't given as a value."]}, "run_times": {"this_property": ["Our DFT code, r²SCAN single point with density of states (12 atoms, 256 k-points, 1,568-point k-mesh for the density of states): 70 s on 16 vCPUs (AMD EPYC)."]}}